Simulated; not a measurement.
{"formula": "C21H15NO3", "space_group": "P-1", "property": "Bader charges", "method": {"name": "r²SCAN+rVV10, with Bader's analysis of the density", "program": "our DFT code", "known_error": "In our tests on over 100 crystals, our DFT code's and VASP's mean charges of an element differed by 0.01 e in the median, and by about 0.3 e at most, in perchlorates, where our DFT code's match a calculation with all the electrons."}, "notes": ["Sites are numbered by element in the order of the structure's list, and are given only where an element's atoms differ by 0.05 e or more.", "A Bader charge is not an oxidation state: in a salt it's usually smaller, and in an alloy it also counts how the atoms share the space.", "Our own script averages the atoms' charges, and gives any maximum of the density on a bond between two like atoms of a non-metal or metalloid to those atoms.", "The remaining notes are on the crystal's structure and ground state.", "In a crystal of molecules, the gap in r²SCAN+rVV10 was typically 35 to 45% narrower than by G₀W₀ in our tests."], "structure": {"cell": {"a": 6.225, "b": 11.279, "c": 11.314, "alpha": 75.84, "beta": 90.33, "gamma": 74.28}, "sites": [["C", "2i", 0.0005, 0.2763, 0.4748], ["C", "2i", -0.0049, 0.9305, 0.1662], ["C", "2i", 0.0388, 0.0002, 0.2451], ["C", "2i", 0.0431, 0.2652, 0.0935], ["C", "2i", 0.0453, 0.4784, 0.677], ["C", "2i", 0.1314, 0.757, 0.8255], ["C", "2i", 0.1329, 0.8801, 0.75], ["C", "2i", 0.1495, 0.4218, 0.3208], ["C", "2i", 0.1512, 0.8185, 0.1591], ["C", "2i", 0.1743, 0.2964, 0.3989], ["C", "2i", 0.1853, 0.6251, 0.5265], ["C", "2i", 0.2081, 0.5016, 0.6017], ["C", "2i", 0.2396, 0.9551, 0.3186], ["C", "2i", 0.3019, 0.8914, 0.6751], ["C", "2i", 0.3104, 0.6499, 0.825], ["C", "2i", 0.3215, 0.4394, 0.2461], ["C", "2i", 0.3529, 0.7753, 0.2305], ["C", "2i", 0.3965, 0.8438, 0.3103], ["C", "2i", 0.3801, 0.1866, 0.0117], ["C", "2i", 0.4849, 0.7849, 0.6724], ["C", "2i", 0.4929, 0.6629, 0.7512], ["H", "2i", 0.0171, 0.1815, 0.5321], ["H", "2i", 0.0602, 0.3841, 0.7353], ["H", "2i", 0.1604, 0.0347, 0.8911], ["H", "2i", 0.1161, 0.7649, 0.0976], ["H", "2i", 0.1884, 0.5392, 0.9389], ["H", "2i", 0.2755, 0.0092, 0.3796], ["H", "2i", 0.3169, 0.6423, 0.4682], ["H", "2i", 0.3038, 0.9834, 0.6177], ["H", "2i", 0.3092, 0.5319, 0.1852], ["H", "2i", 0.3043, 0.2113, 0.9187], ["H", "2i", 0.3553, 0.4253, 0.5983], ["H", "2i", 0.4461, 0.2633, 0.024], ["H", "2i", 0.4746, 0.6884, 0.2237], ["H", "2i", 0.5114, 0.0971, 0.03], ["H", "2i", 0.5526, 0.811, 0.3672], ["O", "2i", 0.0321, 0.3697, 0.0229], ["O", "2i", 0.2175, 0.1649, 0.0978], ["O", "2i", 0.3233, 0.5333, 0.8907], ["N", "2i", 0.3534, 0.197, 0.4012]], "relaxed_in": "r²SCAN+rVV10", "starting_structure": "a measured one from the Crystallography Open Database"}, "values": {"mean_charges_e": {"C": 0.16, "H": 0.1, "O": -1.2, "N": -1.28}, "charges_of_unlike_sites_e": {"C1": -0.03, "C2": -0.04, "C3": 0.0, "C4": 1.56, "C5": -0.02, "C6": 0.0, "C7": -0.01, "C8": -0.01, "C9": -0.05, "C10": 0.54, "C11": -0.04, "C12": -0.02, "C13": -0.03, "C14": -0.01, "C15": 0.65, "C16": -0.02, "C17": -0.06, "C18": -0.05, "C19": 0.43, "C20": 0.58, "C21": -0.01, "H1": 0.07, "H2": 0.06, "H3": 0.04, "H4": 0.04, "H5": 0.66, "H6": 0.1, "H7": 0.05, "H8": 0.08, "H9": 0.09, "H10": 0.05, "H11": 0.04, "H12": 0.07, "H13": 0.04, "H14": 0.05, "H15": 0.06, "O1": -1.23, "O2": -1.15, "O3": -1.21}, "mean_basin_volumes_Å3": {"C": 10.1, "H": 6.3, "O": 15.4, "N": 15.7}}, "ground_state": {"method": "r²SCAN+rVV10", "program": "our DFT code", "energy_above_hull_meV_per_atom": 198, "magnetic_order": "none"}, "notes_on_the_results": {"notes": ["The remaining notes are on the crystal's structure and ground state.", "Its volume ends 7% smaller than in the measured structure from which it began. The calculation leaves out thermal and zero-point expansion."]}, "run_times": {"this_property": ["Our DFT code, r²SCAN+rVV10 single point with Bader charges (80 atoms, 72 k-points): 51 s on 16 vCPUs (Intel Xeon)."]}}